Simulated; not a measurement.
{"formula": "AgPtAsO6", "space_group": "P-31c", "property": "Bader charges", "method": {"name": "r²SCAN, with Bader's analysis of the density", "program": "our DFT code", "known_error": "In our tests on over 100 crystals, our DFT code's and VASP's mean charges of an element differed by 0.01 e in the median, and by about 0.3 e at most, in perchlorates, where our DFT code's match a calculation with all the electrons."}, "notes": ["A Bader charge is not an oxidation state: in a salt it's usually smaller, and in an alloy it also counts how the atoms share the space.", "Our own script averages the atoms' charges, and gives any maximum of the density on a bond between two like atoms of a non-metal or metalloid to those atoms.", "Electrons between the atoms, as in an electride, count as an atom's unless the density has a maximum there.", "The values leave out spin–orbit coupling.", "The remaining notes are on the crystal's structure and ground state.", "Without a U, r²SCAN can turn an insulating oxide or halide with moments into a metal.", "r²SCAN can give a metal moments that are too large, or that the real one lacks, and can choose the wrong order."], "structure": {"cell": {"a": 5.041, "c": 9.232}, "sites": [["Ag", "2b", 0, 0, 0], ["Pt", "2c", "1/3", "2/3", 0.25], ["As", "2d", "2/3", "1/3", 0.25], ["O", "12i", 0.0185, 0.379, 0.6369]], "relaxed_in": "r²SCAN", "starting_structure": "a calculated one from the Alexandria database"}, "values": {"mean_charges_e": {"Ag": 1.2, "Pt": 1.8, "As": 2.8, "O": -0.97}, "mean_basin_volumes_Å3": {"Ag": 14.4, "Pt": 11.9, "As": 6.1, "O": 11.5}}, "ground_state": {"method": "r²SCAN", "program": "our DFT code", "energy_above_hull_meV_per_atom": 60, "magnetic_order": "antiferromagnetic"}, "run_times": {"this_property": ["Our DFT code, r²SCAN single point with Bader charges (18 atoms, 600 k-points, spin-polarised): 40 s on 16 vCPUs (AMD EPYC)."]}}